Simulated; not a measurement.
{"formula": "P4O6Se", "space_group": "P2_1/c", "property": "orbital make-up of the electronic states", "method": {"name": "r²SCAN+rVV10, with Löwdin's projections of the states", "program": "our DFT code", "known_error": "In our tests on 61 crystals, our DFT code and VASP agreed within 0.05 eV on a centre and 1 point on a share nine times in ten, but another choice of orbitals often changes a share by 10 to 60% of itself, and typically moves a centre by 0.1 eV, or by 0.3 for an early metal's d and 0.7 for a metal's p."}, "notes": ["Our DFT code projects the states on free atoms' orbitals, made orthogonal by Löwdin's method, and our own script averages over energy, so counts and shares are approximate.", "A shell's centre is the mean energy of the middle 80% of its filled states, over all its element's atoms, and its marks are the means around their 10% and 90% points. Its count includes its share of the bonds, so a formally empty shell has one too.", "What a shell has below the lowest energy that is counted, as in the 2s bands of N, O and F, is left out, so its count can be short.", "Energies are from the valence-band top, and states are counted down to −12 eV. A shell may have gaps between its marks, so its centre is a mean and needn't be a level. Weight in a distant band can pull a mark far out, and the centre too.", "The shares of the highest filled and the lowest empty state are means over any states that are degenerate with them. Those within 0.3 eV can differ, since a flatter band nearby can outweigh that state.", "The rest of the states lies in shells that aren't named, such as most elements' outer s, or in no orbital, as between the atoms.", "These states are calculated without spin–orbit coupling, which would split Se 4p.", "The remaining notes are on the crystal's structure and ground state.", "In a crystal of molecules, the gap in r²SCAN+rVV10 was typically 35 to 45% narrower than by G₀W₀ in our tests."], "structure": {"cell": {"a": 10.147, "b": 6.356, "c": 11.51, "beta": 108.77}, "sites": [["P", "4e", 0.0552, 0.2333, 0.4527], ["P", "4e", 0.1575, 0.0415, 0.7747], ["P", "4e", 0.2923, 0.5169, 0.5356], ["P", "4e", 0.3271, 0.1179, 0.4246], ["O", "4e", 0.0337, 0.1395, 0.8223], ["O", "4e", 0.153, 0.0844, 0.0482], ["O", "4e", 0.1782, 0.0696, 0.4496], ["O", "4e", 0.2402, 0.6054, 0.3976], ["O", "4e", 0.2652, 0.2387, 0.7987], ["O", "4e", 0.3829, 0.1841, 0.0263], ["Se", "4e", 0.3913, 0.7265, 0.6704]], "relaxed_in": "r²SCAN+rVV10", "starting_structure": "a calculated one from the Materials Project"}, "values": {"filled_shells": {"P 3p": {"electrons_per_atom": 1.7, "centre_eV": -4.91, "lower_mark_eV": -9.1, "upper_mark_eV": -0.8}, "O 2p": {"electrons_per_atom": 4.5, "centre_eV": -5.08, "lower_mark_eV": -8.7, "upper_mark_eV": -2.8}, "Se 4p": {"electrons_per_atom": 4.4, "centre_eV": -1.14, "lower_mark_eV": -4.8, "upper_mark_eV": -0.2}}, "shares_within_0.3_eV_of_the_valence_band_top_percent": {"Se 4p": 67, "P 3p": 16, "O 2p": 6, "the rest": 10}, "shares_within_0.3_eV_of_the_conduction_band_bottom_percent": {"P 3p": 71, "Se 4p": 3, "O 2p": 2, "the rest": 24}, "shares_of_the_highest_filled_state_percent": {"Se 4p": 62, "P 3p": 18, "O 2p": 7, "the rest": 12}, "shares_of_the_lowest_empty_state_percent": {"P 3p": 72, "Se 4p": 2, "O 2p": 1, "the rest": 25}}, "ground_state": {"method": "r²SCAN+rVV10", "program": "our DFT code", "energy_above_hull_meV_per_atom": 149, "magnetic_order": "none"}, "run_times": {"this_property": ["Our DFT code, r²SCAN+rVV10 single point with density of states (44 atoms, 36 k-points, 270-point k-mesh for the density of states): 55 s on 16 vCPUs (AMD EPYC)."]}}